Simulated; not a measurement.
{"formula": "KAl2(PO4)2(OH)·4H2O", "space_group": "Pba2", "property": "large polarons", "method": {"name": "r²SCAN+rVV10, by Fröhlich's model and Feynman's solution of it, from the band masses, the Born charges and the vibrations at Γ, with the response to a field in r²SCAN", "program": "dft", "known_error": "In our tests on six simple semiconductors and halides, the electrons' coupling lay within 20% of the value that follows from measurements in five (listed by Devreese, arXiv:cond-mat/0004497) and was half of it in CuCl (whose measured phonon we took from memory), and holes, edges of d or f bands and compounds of Pb, Bi or Po weren't tested."}, "notes": ["Masses are in electron masses, at the polar phonons' energy from each band edge, and α is the Fröhlich coupling. The model leaves out short-range forces, which can trap a carrier whatever its α.", "Here k is in the reciprocal vectors of the cell that is given.", "The remaining notes are on the crystal's structure and ground state.", "The gap in r²SCAN+rVV10 is typically 20 to 30% too narrow, by our tests."], "values": {"electron_frohlich_coupling": 2.54, "electron_polaron_binding_meV": 205, "electron_polaron_mass_m_e": 0.92, "hole_frohlich_coupling": null, "hole_polaron_binding_meV": null, "hole_polaron_mass_m_e": null, "mean_longitudinal_polar_phonon_meV": 78}, "structure": {"cell": {"a": 9.239, "b": 9.784, "c": 5.455}, "sites": [["K", "2a", 0, 0, -0.0121], ["Al", "4c", 0.143, 0.3916, 0.0412], ["H", "2b", 0, 0.5, 0.3631], ["H", "4c", 0.0153, 0.7354, 0.3512], ["H", "4c", 0.1501, 0.2217, 0.3891], ["H", "4c", 0.2091, 0.8759, 0.4342], ["H", "4c", 0.2381, 0.5325, 0.4114], ["P", "4c", 0.1466, 0.6744, 0.7867], ["O", "2b", 0, 0.5, 0.1868], ["O", "4c", 0.0195, 0.3294, 0.8025], ["O", "4c", 0.0753, 0.2425, 0.2644], ["O", "4c", 0.1854, 0.7045, 0.5169], ["O", "4c", 0.2141, 0.5361, 0.8564], ["O", "4c", 0.202, 0.7867, 0.9573], ["O", "4c", 0.2288, 0.9519, 0.3199]], "relaxed_in": "r²SCAN+rVV10", "starting_structure": "a calculated one from the Materials Project"}, "ground_state": {"method": "r²SCAN+rVV10", "program": "dft", "energy_above_hull_meV_per_atom": 0, "magnetic_order": "none"}, "notes_on_the_results": {"notes": ["ε∞ is 2.43 and ε₀ is 5.99, and 1/ε∞ − 1/ε₀, as a mean over directions, is 0.243. The longitudinal polar modes that screen most lie between 27 and 144 meV. One mean stands for them only roughly.", "Electrons, at Γ: the conductivity mass is 0.55, and α uses ⟨√m⟩² = 0.54. Summed over the polar modes, α is 2.54, and with a mean phonon of 78 meV the length √(ħ/2mω) is 9.5 Å. The polaron is bound by 205 meV, and its mass is 0.92.", "Holes, at Γ: the conductivity mass is 19, and α uses ⟨√m⟩² = 13. Summed over the polar modes, α is 12.34, and with a mean phonon of 78 meV the length √(ħ/2mω) is 2.0 Å. The polaron is bound by 1480 meV, and its mass is 7100. The polaron's binding and mass are unsure, since so strongly coupled a carrier may well trap itself and hop, which a large polaron's model doesn't describe. Many carriers would lie further from the edge than the band was followed, so the conductivity mass and the polaron's mass are rough. None of these numbers for the holes counts as a value, since in r²SCAN+rVV10 another valley at a point near k = (0.5, 0.5, 0.23), or a flat stretch of the band, lies within 0.05 eV of their edge, and the model leaves that out.", "Each band within 0.12 eV of an edge is calculated out to 0.4 Å⁻¹ from it, and interpolated smoothly between the calculated directions. The conductivity mass is from the carriers' mean squared speed in those bands, by Boltzmann's weights. Their kT is set to two fifths of the phonons' energy, so that a parabolic band's current would be carried at that energy.", "For the coupling and the range of masses, a band is taken as a parabola in each direction, which understates α and the polaron's mass where it flattens further out. Where it doesn't reach the phonons' energy, the parabola is fitted where it comes nearest to that, and is rough. In the coupling, a split-off band counts by its Boltzmann factor at 300 K, or is left out if it's over 0.04 eV away and flat in some direction. A polaron's mass is the conductivity mass times the factor that Feynman's whole solution gives for the ellipsoid that best fits its band."]}, "run_times": {"this_property": ["r²SCAN+rVV10 finite-difference Γ-point phonons with their ground state (54 atoms, 24 k-points): 17 min on 16 vCPUs (Intel Xeon).", "r²SCAN DFPT permittivity and Born charges with their ground state (54 atoms, 24 k-points, further k-points of its own for the field's response): 24 s on 16 vCPUs (AMD EPYC).", "r²SCAN+rVV10 single point with band energies, 4 runs (54 atoms, 24 k-points): from 18 s (bands at 7 k-points) to 40 s (bands at 56 k-points) on 16 vCPUs (Intel Xeon), summing to 99 s.", "Together these used 5.1 vCPU-hours."]}}